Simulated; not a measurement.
{"formula": "TiPt2Zn", "space_group": "I4/mmm", "property": "optical response and colour of a metal", "method": {"name": "r²SCAN", "program": "dft", "known_error": "In our tests on 21 metals, its reflectance near 633 nm missed the measured one by 4 percentage points in the median, but by 19 to 28 in copper, TiN and AuAl₂, and in an earlier test by 38 in VN."}, "notes": ["The spectrum is that of independent particles, without local fields or spin–orbit coupling. The free electrons' damping isn't calculated, but taken as 0.1 eV. The transitions between bands are smeared by 0.1 eV, and their lifetimes, which would smooth peaks and dips, are left out.", "A reflectance is a flat surface's at normal incidence, and the colour is that of its mirror reflection in daylight. They and ε are means over polarisations. The film is free-standing and has that mean ε, and the sunlight is AM1.5G. The sphere is far smaller than the wavelength, and a value for a range is a mean over photon energy. The dip is the lowest clear local minimum from 390 to 750 nm, and its place is only rough.", "The lowest plasmon is taken as the first energy at which ε₁ rises through zero with an ε₂ under 2, or under 5 if that zero is sharp. The strongest peak of energy loss can lie far higher. Over 8 eV ε₁ often grazes zero, so the plasmon can be many eV wide, and another zero could have counted. Its energy hasn't been tested against measurement."], "values": {"unscreened_plasma_energy_of_free_electrons_eV": 2.4, "least_unscreened_plasma_energy_over_polarisations_eV": 2.06, "polarisation_of_plasmon_and_onset": "along c", "lowest_plasmon_eV": 12.86, "interband_onset_eV": null, "reflectance_percent": {"450 nm": 51, "550 nm": 56, "633 nm": 54, "650 nm": 53}, "permittivity_at_633_nm": {"ε1": 16, "ε2": 29}, "dip_in_reflectance": {"wavelength_nm": 740, "reflectance_percent": 49}, "interband_ε2": {"0.5 eV": 55, "0.75 eV": 42, "1 eV": 33, "1.25 eV": 26, "1.5 eV": 21, "2 eV": 29, "3 eV": 20, "5 eV": 9.8}, "colour_CIELAB": {"L*": 79, "a*": -2, "b*": 3, "C*": 4}, "sunlight_absorbed_by_an_opaque_piece_percent": 45, "daylight_through_a_10_nm_film_percent": 15, "width_of_hyperbolic_range_eV": 0.0, "absorption_of_a_small_sphere_in_water_um2_per_um3": {"400 to 700 nm": 9.2, "700 to 1350 nm": 4.2}, "mean_interband_ε2_from_800_to_2500_nm": 34}, "structure": {"cell": {"a": 3.961, "c": 7.474}, "sites": [["Ti", "2a", 0, 0, 0], ["Pt", "4d", 0, 0.5, 0.25], ["Zn", "2b", 0, 0, 0.5]], "relaxed_in": "r²SCAN", "starting_structure": "a calculated one from the Alexandria database"}, "ground_state": {"method": "r²SCAN", "program": "dft", "energy_above_hull_meV_per_atom": 0, "magnetic_order": "none"}, "notes_on_the_results": {"notes": ["The free electrons' plasma energy is 2.40 eV (2.1 across c and 3.0 along c). The plasmon is given for light polarised along c, where the crystal conducts best. That polarisation's ε₁ first rises through zero at 0.74 eV, but with an ε₂ of 45 that is too damped to count as a plasmon. The lowest zero that is sharp, or has little loss, is the plasmon at 12.86 eV.", "Up to 8 eV, the mean ε₂ of the transitions between bands has a local peak of 29 at 2.1 eV. For light polarised along c, the ε₂ of the transitions between bands is already over 1 at 0.3 eV, the lowest energy that is looked at, so no onset is given. A clear window, in which it stays under 1 just above the plasmon, is looked for only where the plasmon lies under 5 eV.", "At 633 nm, depending on the polarisation, it reflects 57% across c and 49% along c, a contrast of 9 points by the unrounded values.", "The absorption of a small sphere of it in water has no strong, clear peak between 0.5 and 5 eV, but rises to 53 μm² per μm³ by 5 eV. The sphere's plasmon needs ε₁ near −3.5 and a small ε₂.", "From 0.3 eV, the lowest energy that is looked at, to 0.73 eV, ε₁ is negative for one polarisation and positive for another, and that is the widest of several such stretches. But to count as hyperbolic it has to be larger in size than ε₂ in both, and no such range is 0.05 eV wide. Within that stretch it comes nearest at 0.30 eV, where ε is 21 + 66i across c and −20 + 115i along c."]}, "run_times": {"this_property": ["r²SCAN single point with independent-particle optics (4 atoms, 972 k-points, 486-point k-mesh for the optics, 65 bands, k·p interpolation between the k-points): 48 s on 4 vCPUs (AMD EPYC)."]}}